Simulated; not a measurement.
{"series": "A free film of a compound in the phase polar orthorhombic (Pca2₁) with (111) faces, 6 layers of cations thick, at its crystal's own lattice, with 1 × (OH⁻ added on the polarisation's positive face and H⁺ added on its negative one) in the cell", "what_changes": "the compound", "about": "These values are gathered from the members' own records, and the series may have further members that aren't given here. A pair of members is compared in the methods that have both. The methods disagree on it if two put it in opposite orders, each by more than any stated margin, and it's otherwise too close to tell if one is within that margin. Signs are counted likewise. A percentage is null where the mean size is within the margin. Agreement between methods doesn't show that they're right.", "quantities": [{"quantity": "the mean surface energy of its two faces, against free H2O at 0 K, in J/m²", "methods_and_checks": ["Single points, in VASP unless another code is named, on r²SCAN+rVV10 structures that the learned potential PET-MAD searched, at 0 K with static nuclei. One-shot HSE06 is HSE06's energy and levels on r²SCAN+rVV10's orbitals, without self-consistency. It hasn't been checked against measurements. A search with twice the effort, from another seed, found a lower form, by over 0.02 J/m², in 3 of 34 films with an ending or moved ions that keep their phase. The largest gain was 0.09 J/m², or 8% of their mean surface energy. The records give the forms so found, but a film with no such start may have missed as much."], "members": [{"member": "HfO2", "r²SCAN+rVV10": 1.283, "r²SCAN": 1.06, "PBEsol": 0.999, "LDA": 1.171, "one-shot HSE06": 0.972}, {"member": "ZrO2", "r²SCAN+rVV10": 1.167, "r²SCAN": 0.964, "PBEsol": 0.931, "LDA": 1.097, "one-shot HSE06": 0.916}, {"member": "Hf0.5Zr0.5O2", "r²SCAN+rVV10": 1.225, "r²SCAN": 1.012, "PBEsol": 0.966, "LDA": 1.137, "one-shot HSE06": 0.947}], "agreement": {"margin": 0.02, "all methods": {"on_each_member's_sign": {"agree": 3, "disagree": 0}, "on_each_pair's_order": {"agree": 3, "disagree": 0}}, "r²SCAN against r²SCAN+rVV10": {"on_each_member's_sign": {"agree": 3, "disagree": 0}, "on_each_pair's_order": {"agree": 3, "disagree": 0}, "mean_difference": -0.213, "mean_absolute_difference_as_percent_of_the_mean_size": 17.4, "mean_absolute_difference_in_changes_between_members_as_percent_of_their_mean_size": 17.2}, "PBEsol against r²SCAN+rVV10": {"on_each_member's_sign": {"agree": 3, "disagree": 0}, "on_each_pair's_order": {"agree": 3, "disagree": 0}, "mean_difference": -0.26, "mean_absolute_difference_as_percent_of_the_mean_size": 21.2, "mean_absolute_difference_in_changes_between_members_as_percent_of_their_mean_size": 41.4}, "LDA against r²SCAN+rVV10": {"on_each_member's_sign": {"agree": 3, "disagree": 0}, "on_each_pair's_order": {"agree": 3, "disagree": 0}, "mean_difference": -0.09, "mean_absolute_difference_as_percent_of_the_mean_size": 7.3, "mean_absolute_difference_in_changes_between_members_as_percent_of_their_mean_size": 36.2}, "one-shot HSE06 against r²SCAN+rVV10": {"on_each_member's_sign": {"agree": 3, "disagree": 0}, "on_each_pair's_order": {"agree": 3, "disagree": 0}, "mean_difference": -0.28, "mean_absolute_difference_as_percent_of_the_mean_size": 22.9, "mean_absolute_difference_in_changes_between_members_as_percent_of_their_mean_size": 51.7}}}, {"quantity": "the film's energy over the compound's usual crystal, against free H2O at 0 K, in meV per cation", "methods_and_checks": ["Single points, in VASP unless another code is named, on r²SCAN+rVV10 structures that the learned potential PET-MAD searched, at 0 K with static nuclei. One-shot HSE06 is HSE06's energy and levels on r²SCAN+rVV10's orbitals, without self-consistency. It hasn't been checked against measurements. A search with twice the effort, from another seed, found a lower form, by over 0.02 J/m², in 3 of 34 films with an ending or moved ions that keep their phase. The largest gain was 0.09 J/m², or 8% of their mean surface energy. The records give the forms so found, but a film with no such start may have missed as much."], "members": [{"member": "HfO2", "r²SCAN+rVV10": 344.6, "r²SCAN": 309.3, "PBEsol": 293.3, "LDA": 322.3, "one-shot HSE06": 298.9}, {"member": "ZrO2", "r²SCAN+rVV10": 312.6, "r²SCAN": 279.4, "PBEsol": 273.9, "LDA": 301.1, "one-shot HSE06": 280.3}, {"member": "Hf0.5Zr0.5O2", "r²SCAN+rVV10": 328.0, "r²SCAN": 293.5, "PBEsol": 283.3, "LDA": 311.8, "one-shot HSE06": 289.7}], "agreement": {"margin": 3.0, "all methods": {"on_each_member's_sign": {"agree": 3, "disagree": 0}, "on_each_pair's_order": {"agree": 3, "disagree": 0}}, "r²SCAN against r²SCAN+rVV10": {"on_each_member's_sign": {"agree": 3, "disagree": 0}, "on_each_pair's_order": {"agree": 3, "disagree": 0}, "mean_difference": -34.3, "mean_absolute_difference_as_percent_of_the_mean_size": 10.5, "mean_absolute_difference_in_changes_between_members_as_percent_of_their_mean_size": 6.6}, "PBEsol against r²SCAN+rVV10": {"on_each_member's_sign": {"agree": 3, "disagree": 0}, "on_each_pair's_order": {"agree": 3, "disagree": 0}, "mean_difference": -44.9, "mean_absolute_difference_as_percent_of_the_mean_size": 13.7, "mean_absolute_difference_in_changes_between_members_as_percent_of_their_mean_size": 39.4}, "LDA against r²SCAN+rVV10": {"on_each_member's_sign": {"agree": 3, "disagree": 0}, "on_each_pair's_order": {"agree": 3, "disagree": 0}, "mean_difference": -16.7, "mean_absolute_difference_as_percent_of_the_mean_size": 5.1, "mean_absolute_difference_in_changes_between_members_as_percent_of_their_mean_size": 33.8}, "one-shot HSE06 against r²SCAN+rVV10": {"on_each_member's_sign": {"agree": 3, "disagree": 0}, "on_each_pair's_order": {"agree": 3, "disagree": 0}, "mean_difference": -38.8, "mean_absolute_difference_as_percent_of_the_mean_size": 11.8, "mean_absolute_difference_in_changes_between_members_as_percent_of_their_mean_size": 41.9}}}, {"quantity": "the film's gap, in eV", "methods_and_checks": ["Single points, in VASP unless another code is named, on r²SCAN+rVV10 structures that the learned potential PET-MAD searched, at 0 K with static nuclei. One-shot HSE06 is HSE06's energy and levels on r²SCAN+rVV10's orbitals, without self-consistency. The crystals' ionisation energies in HSE06, one-shot or self-consistent, against 9 from photoemission on oxides and GaN: 7% off on average (our mark is 10%), and 3 are too large in size; the changes between them are 71% off (mark 50%), and 24 of 27 go the right way. This missed our marks. A search with twice the effort, from another seed, found a lower form, by over 0.02 J/m², in 3 of 34 films with an ending or moved ions that keep their phase. The largest gain was 0.09 J/m², or 8% of their mean surface energy. The records give the forms so found, but a film with no such start may have missed as much. With hydrogen on the faces, the levels depend on which of several nearly tied arrangements is lowest. In 33 of our first 94 watered films with several forms, those within 0.1 eV of each other differed by over 0.5 eV in the vacuum's step, and by up to 1.9 eV, or 30% of an ionisation energy. One-shot gaps are wider than self-consistent ones by 10% in TiO2, 32% in CeO2, and within 5% of them in our other compounds that had both."], "members": [{"member": "HfO2", "r²SCAN+rVV10": 4.4, "one-shot HSE06": 5.66}, {"member": "ZrO2", "r²SCAN+rVV10": 4.08, "one-shot HSE06": 5.31}, {"member": "Hf0.5Zr0.5O2", "r²SCAN+rVV10": 4.06, "one-shot HSE06": 5.3}], "agreement": {"margin": 0.05, "one-shot HSE06 against r²SCAN+rVV10": {"on_each_member's_sign": {"agree": 3, "disagree": 0}, "on_each_pair's_order": {"agree": 2, "disagree": 0, "too_close_to_tell": 1}, "mean_difference": 1.24, "mean_absolute_difference_as_percent_of_the_mean_size": 29.7, "mean_absolute_difference_in_changes_between_members_as_percent_of_their_mean_size": 8.8}}}, {"quantity": "the crystal's ionisation energy through the film's faces, as their mean, in eV", "methods_and_checks": ["Single points, in VASP unless another code is named, on r²SCAN+rVV10 structures that the learned potential PET-MAD searched, at 0 K with static nuclei. One-shot HSE06 is HSE06's energy and levels on r²SCAN+rVV10's orbitals, without self-consistency. The crystals' ionisation energies in HSE06, one-shot or self-consistent, against 9 from photoemission on oxides and GaN: 7% off on average (our mark is 10%), and 3 are too large in size; the changes between them are 71% off (mark 50%), and 24 of 27 go the right way. This missed our marks. A search with twice the effort, from another seed, found a lower form, by over 0.02 J/m², in 3 of 34 films with an ending or moved ions that keep their phase. The largest gain was 0.09 J/m², or 8% of their mean surface energy. The records give the forms so found, but a film with no such start may have missed as much. With hydrogen on the faces, the levels depend on which of several nearly tied arrangements is lowest. In 33 of our first 94 watered films with several forms, those within 0.1 eV of each other differed by over 0.5 eV in the vacuum's step, and by up to 1.9 eV, or 30% of an ionisation energy. One-shot gaps are wider than self-consistent ones by 10% in TiO2, 32% in CeO2, and within 5% of them in our other compounds that had both."], "members": [{"member": "HfO2", "r²SCAN+rVV10": 6.78, "one-shot HSE06": 7.53}, {"member": "ZrO2", "r²SCAN+rVV10": 6.66, "one-shot HSE06": 7.4}, {"member": "Hf0.5Zr0.5O2", "r²SCAN+rVV10": 6.71, "one-shot HSE06": 7.46}], "agreement": {"margin": 0.05, "one-shot HSE06 against r²SCAN+rVV10": {"on_each_member's_sign": {"agree": 3, "disagree": 0}, "on_each_pair's_order": {"agree": 2, "disagree": 0, "too_close_to_tell": 1}, "mean_difference": 0.747, "mean_absolute_difference_as_percent_of_the_mean_size": 11.1, "mean_absolute_difference_in_changes_between_members_as_percent_of_their_mean_size": 8.3}}}, {"quantity": "the energy of the change from the bare film, against free H2O at 0 K, in eV for each pair of charges", "methods_and_checks": ["Single points, in VASP unless another code is named, on r²SCAN+rVV10 structures that the learned potential PET-MAD searched, at 0 K with static nuclei. One-shot HSE06 is HSE06's energy and levels on r²SCAN+rVV10's orbitals, without self-consistency. It hasn't been checked against measurements. A search with twice the effort, from another seed, found a lower form, by over 0.02 J/m², in 3 of 34 films with an ending or moved ions that keep their phase. The largest gain was 0.09 J/m², or 8% of their mean surface energy. The records give the forms so found, but a film with no such start may have missed as much."], "members": [{"member": "HfO2", "r²SCAN+rVV10": -2.912, "r²SCAN": -2.68, "PBEsol": -2.579, "LDA": -3.014, "one-shot HSE06": -2.344}, {"member": "ZrO2", "r²SCAN+rVV10": -2.581, "r²SCAN": -2.35, "PBEsol": -2.216, "LDA": -2.674, "one-shot HSE06": -2.027}, {"member": "Hf0.5Zr0.5O2", "r²SCAN+rVV10": -2.656, "r²SCAN": -2.443, "PBEsol": -2.344, "LDA": -2.736, "one-shot HSE06": -2.123}], "agreement": {"margin": 0.03, "all methods": {"on_each_member's_sign": {"agree": 3, "disagree": 0}, "on_each_pair's_order": {"agree": 3, "disagree": 0}}, "r²SCAN against r²SCAN+rVV10": {"on_each_member's_sign": {"agree": 3, "disagree": 0}, "on_each_pair's_order": {"agree": 3, "disagree": 0}, "mean_difference": 0.225, "mean_absolute_difference_as_percent_of_the_mean_size": 8.3, "mean_absolute_difference_in_changes_between_members_as_percent_of_their_mean_size": 5.7}, "PBEsol against r²SCAN+rVV10": {"on_each_member's_sign": {"agree": 3, "disagree": 0}, "on_each_pair's_order": {"agree": 3, "disagree": 0}, "mean_difference": 0.337, "mean_absolute_difference_as_percent_of_the_mean_size": 12.4, "mean_absolute_difference_in_changes_between_members_as_percent_of_their_mean_size": 16.0}, "LDA against r²SCAN+rVV10": {"on_each_member's_sign": {"agree": 3, "disagree": 0}, "on_each_pair's_order": {"agree": 3, "disagree": 0}, "mean_difference": -0.0917, "mean_absolute_difference_as_percent_of_the_mean_size": 3.4, "mean_absolute_difference_in_changes_between_members_as_percent_of_their_mean_size": 6.6}, "one-shot HSE06 against r²SCAN+rVV10": {"on_each_member's_sign": {"agree": 3, "disagree": 0}, "on_each_pair's_order": {"agree": 3, "disagree": 0}, "mean_difference": 0.552, "mean_absolute_difference_as_percent_of_the_mean_size": 20.3, "mean_absolute_difference_in_changes_between_members_as_percent_of_their_mean_size": 10.6}}}, {"quantity": "the mean surface stress, in N/m", "methods_and_checks": ["Single points, in VASP unless another code is named, on r²SCAN+rVV10 structures that the learned potential PET-MAD searched, at 0 K with static nuclei. One-shot HSE06 is HSE06's energy and levels on r²SCAN+rVV10's orbitals, without self-consistency. It hasn't been checked against measurements. A search with twice the effort, from another seed, found a lower form, by over 0.02 J/m², in 3 of 34 films with an ending or moved ions that keep their phase. The largest gain was 0.09 J/m², or 8% of their mean surface energy. The records give the forms so found, but a film with no such start may have missed as much."], "members": [{"member": "HfO2", "r²SCAN+rVV10": 4.34}, {"member": "ZrO2", "r²SCAN+rVV10": 3.9}, {"member": "Hf0.5Zr0.5O2", "r²SCAN+rVV10": 4.21}]}, {"quantity": "the vacuum's level beside the polarisation's negative face, over that beside its positive one, in eV", "methods_and_checks": ["Single points, in VASP unless another code is named, on r²SCAN+rVV10 structures that the learned potential PET-MAD searched, at 0 K with static nuclei. One-shot HSE06 is HSE06's energy and levels on r²SCAN+rVV10's orbitals, without self-consistency. It hasn't been checked against measurements. A search with twice the effort, from another seed, found a lower form, by over 0.02 J/m², in 3 of 34 films with an ending or moved ions that keep their phase. The largest gain was 0.09 J/m², or 8% of their mean surface energy. The records give the forms so found, but a film with no such start may have missed as much. With hydrogen on the faces, the levels depend on which of several nearly tied arrangements is lowest. In 33 of our first 94 watered films with several forms, those within 0.1 eV of each other differed by over 0.5 eV in the vacuum's step, and by up to 1.9 eV, or 30% of an ionisation energy."], "members": [{"member": "HfO2", "r²SCAN+rVV10": -0.55, "r²SCAN": -0.56, "PBEsol": -0.52, "LDA": -0.5}, {"member": "ZrO2", "r²SCAN+rVV10": -0.44, "r²SCAN": -0.45, "PBEsol": -0.41, "LDA": -0.41}, {"member": "Hf0.5Zr0.5O2", "r²SCAN+rVV10": -0.64, "r²SCAN": -0.64, "PBEsol": -0.59, "LDA": -0.58}], "agreement": {"margin": 0.05, "all methods": {"on_each_member's_sign": {"agree": 3, "disagree": 0}, "on_each_pair's_order": {"agree": 3, "disagree": 0}}, "r²SCAN against r²SCAN+rVV10": {"on_each_member's_sign": {"agree": 3, "disagree": 0}, "on_each_pair's_order": {"agree": 3, "disagree": 0}, "mean_difference": -0.00667, "mean_absolute_difference_as_percent_of_the_mean_size": 1.2, "mean_absolute_difference_in_changes_between_members_as_percent_of_their_mean_size": 5.0}, "PBEsol against r²SCAN+rVV10": {"on_each_member's_sign": {"agree": 3, "disagree": 0}, "on_each_pair's_order": {"agree": 3, "disagree": 0}, "mean_difference": 0.0367, "mean_absolute_difference_as_percent_of_the_mean_size": 6.7, "mean_absolute_difference_in_changes_between_members_as_percent_of_their_mean_size": 10.0}, "LDA against r²SCAN+rVV10": {"on_each_member's_sign": {"agree": 3, "disagree": 0}, "on_each_pair's_order": {"agree": 3, "disagree": 0}, "mean_difference": 0.0467, "mean_absolute_difference_as_percent_of_the_mean_size": 8.6, "mean_absolute_difference_in_changes_between_members_as_percent_of_their_mean_size": 15.0}}}, {"quantity": "the polar shift in the film's middle, as a percentage of the crystal's", "methods_and_checks": ["Single points, in VASP unless another code is named, on r²SCAN+rVV10 structures that the learned potential PET-MAD searched, at 0 K with static nuclei. One-shot HSE06 is HSE06's energy and levels on r²SCAN+rVV10's orbitals, without self-consistency. It hasn't been checked against measurements. A search with twice the effort, from another seed, found a lower form, by over 0.02 J/m², in 3 of 34 films with an ending or moved ions that keep their phase. The largest gain was 0.09 J/m², or 8% of their mean surface energy. The records give the forms so found, but a film with no such start may have missed as much. With hydrogen on the faces, the levels depend on which of several nearly tied arrangements is lowest. In 33 of our first 94 watered films with several forms, those within 0.1 eV of each other differed by over 0.5 eV in the vacuum's step, and by up to 1.9 eV, or 30% of an ionisation energy."], "members": [{"member": "HfO2", "r²SCAN+rVV10": 103.0}, {"member": "ZrO2", "r²SCAN+rVV10": 104.0}, {"member": "Hf0.5Zr0.5O2", "r²SCAN+rVV10": 104.0}]}]}